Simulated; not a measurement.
{"formula": "LaMg3Cu", "space_group": "P2_1/m", "property": "electric field gradients and quadrupole couplings", "method": {"name": "r²SCAN", "program": "dft", "known_error": "In our tests on 74 crystals, 83 quadrupole couplings of various elements lay typically 10% from the measured ones, and within 25% four times in five, though small ones can be far off."}, "notes": ["The gradients are for atoms at rest. Vzz is the tensor's principal value of largest size. A coupling is the size of eQVzz/h, for the isotope's tabulated quadrupole moment Q (Stone, IAEA, INDC(NDS)-0833, 2021). A site's number counts its element's sites in the structure's order."], "caution": "Some of these results are doubtful; see the notes after them.", "values": {"sites": {"La": {"Vzz_1e21_V_per_m2": -2.54, "asymmetry": 0.9, "isotope": "139La", "quadrupole_coupling_size_MHz": 12.6, "highest_NQR_line_MHz": 2.47}, "Mg1": {"Vzz_1e21_V_per_m2": -1.02, "asymmetry": 0.03, "isotope": "25Mg", "quadrupole_coupling_size_MHz": 4.89, "highest_NQR_line_MHz": 1.47}, "Mg2": {"Vzz_1e21_V_per_m2": 0.5, "asymmetry": 0.89, "isotope": "25Mg", "quadrupole_coupling_size_MHz": 2.43, "highest_NQR_line_MHz": 0.653}, "Cu": {"Vzz_1e21_V_per_m2": 2.88, "asymmetry": 0.92, "Vzz_axis": "along a", "isotope": "63Cu", "quadrupole_coupling_size_MHz": 15.3, "highest_NQR_line_MHz": 8.66}}}, "structure": {"cell": {"a": 5.688, "b": 5.953, "c": 7.496, "beta": 111.8}, "sites": [["La", "2e", 0.0883, 0.25, 0.3782], ["Mg", "2e", 0.0447, 0.25, 0.8872], ["Mg", "4f", 0.4841, 0.5049, 0.1989], ["Cu", "2e", 0.6638, 0.25, 0.5367]], "relaxed_in": "r²SCAN", "starting_structure": "a calculated one from the Alexandria database"}, "ground_state": {"method": "r²SCAN", "program": "dft", "energy_above_hull_meV_per_atom": 51, "magnetic_order": "none"}, "notes_on_the_results": {"notes": ["By Löwdin's projections, Cu's d orbitals hold 9.77 electrons, and dxy + dx²−y² − (dxz + dyz)/2 − dz² is +0.02, with z along the axis of Vzz. These counts move charge from anions to cations, so they compare only between sites with like neighbours, and to about 0.03 electron. A positive imbalance makes Vzz more positive, but uneven p orbitals, which aren't counted, often outweigh it.", "At La, Mg1 and Mg2, a coarser mesh of k-points may change the gradient by up to a quarter, or by 0.04 × 10²¹ V/m² where it is small.", "Where the asymmetry is near 1, Vzz's sign and axis say little."]}, "run_times": {"this_property": ["r²SCAN single point with electric field gradients, 2 runs (10 atoms): 20 s (810 k-points) and 45 s (1,728 k-points) on 16 vCPUs (AMD EPYC).", "r²SCAN single point (10 atoms, 392 k-points): 19 s on 16 vCPUs (AMD EPYC).", "Together these used 22 vCPU-minutes."]}}